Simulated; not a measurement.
{"material": "amorphous SiO₂/largely crystalline HfO₂ with an oxide layer of 50% Gd and 50% P", "family": "dipole layers between amorphous silica and largely crystalline hafnia", "design": {"dopant": "P", "codopant": "Gd", "share": 50}, "added_cations_1e14_per_cm2": {"Gd": 3.63, "P": 3.63}, "method": "Learned potentials made this structure. NEP89 quenched the two films, and PET-MAD relaxed them, and then, with every mass set to 25 u, melted the middle of the stack at 5000 K, held it at 3200 K for 4.5 ps, cooled it to 1400 K in 9 ps and then to 100 K, and relaxed it. r²SCAN in VASP at 420 eV (PAW, Γ point, dipole correction) then relaxed it for up to 12 steps, towards 0.12 eV/Å. Atoms tagged 0 stayed where the potentials put them, and those tagged 2 moved as one body. A threshold shift is the vacuum step of a blank, which is the same stack with a layer of HfO₂, less this stack's. The learned potential is poor for open 4f shells, so it melted Y in place of Gd, and only the DFT relaxation tells the two apart. There Gd is trivalent, with its 4f electrons held in the core, so their levels are left out of the gap. In trials with P alone, no chain of bonds joined the silica to the hafnia in 3 of 16 cells. The shift of such a cell is that of two separate faces with the oxide between them, and not of a bonded gate stack. Our DFT code has no PAW file of Eu, Gd or Yb with 4f in the core, so VASP calculated these cells. The undoped ones are our DFT code's.", "check_against_measurements": "This method missed its check: for six elements, differences between mean shifts were 0.32 V off, where 0.25 was allowed and predicting no change gives 0.44. That supports a large change's direction, and not its size. The other quantities are unchecked. Measured with Gd alone, in other stacks: about −0.35 V from a cap of unknown dose, though +0.11 V without the gate's silicon overlayer (Caraveo-Frescas et al., Applied Physics Letters, 2012). No measured shift was compared for P.", "limits": "There is no silicon channel, gate metal or fixed charge, and the layer was put at the interface by hand. The potentials have no explicit long-range electrostatics. PET-MAD's energies favour large dipoles more than r²SCAN's do, so it probably exaggerates differences between layers. The slab's free faces can set its gap. The melt's height is fixed by an assumed volume for each oxide, which the added thickness mostly repeats.", "note": "This is one small glass. Its step scatters from glass to glass by 0.6 to 1.2 V, depending on the layer, so only the mean of many is a prediction. A state's shares are of its weight inside VASP's PAW spheres, and another division would give other shares.", "zero_of_the_shifts": "The blank only adds HfO₂ to HfO₂, which should shift nothing, yet its vacuum step lies 0.26 ± 0.05 V from that of the stack with no layer, for an unknown cause. So the zero of these shifts is unsure by about that much, and those from the blank were mostly more negative than the measured ones.", "threshold_shift_of_all_cells_V": {"mean": -0.364, "standard_error": 0.089, "cells": 127, "mean_from_the_stack_with_no_layer": -0.092}, "r2SCAN": {"vacuum_step_hafnia_less_silica_eV": -0.769, "slab_gap_eV": 4.529, "highest_filled_state_shares": {"Si": 0.0, "O": 0.94, "Hf": 0.05, "Gd": 0.01, "P": 0.0}, "lowest_empty_state_shares": {"Si": 0.0, "O": 0.14, "Hf": 0.86, "Gd": 0.0, "P": 0.0}, "threshold_shift_V": -0.604, "largest_force_left_eV_per_angstrom": 0.493, "dopants": {"Gd": {"effective_coordination_number": 5.38, "oxygen_bond_angstrom": 2.283, "share_of_its_oxygens_on_Si": 0.22, "share_of_its_oxygens_on_Hf": 0.48}, "P": {"effective_coordination_number": 3.91, "oxygen_bond_angstrom": 1.53, "share_of_its_oxygens_on_Si": 0.19, "share_of_its_oxygens_on_Hf": 0.31}}, "Si_O_Si_bridges": 45, "oxygens_on_one_Si": 6, "O_O_bonds": 0}, "structure_from_the_learned_potentials": {"cell_angstrom": [10.5, 10.5, 30.0], "elements": "Si Si Si O Si O Si O O O O Si Si Si Si O O Si O Si Si O O Si O Si O O Si O O Si O Si O Si Si O Si Si Si O O O O O O O O Si O O O O Si O O O O O O O O O O O O O O O O O O Hf Hf O O O O O O O O O Hf O O O O O O O O Hf O O O Hf O Hf O O Hf O Hf Hf Hf O O O Hf O O Hf Hf O O Hf O O Hf Hf O O O Hf Hf O O Hf Hf O Hf O O O O Hf Hf O O Hf O O Gd P O Gd O O O P O O O O P O O O P Gd O O O O O Gd", "tags": "101111000111011101011101101001101000010001110000010101001001000001010111211112112111222122212111221211221122222222112222112121111211212112121221111111111111111111111111", "positions_angstrom": [[2.611, 6.035, 11.668], [4.583, 10.281, 6.322], [5.486, 6.034, 11.222], [8.758, 0.949, 10.054], [7.876, 9.497, 13.71], [8.263, 4.057, 10.271], [7.96, 3.932, 8.708], [3.571, 0.845, 5.565], [2.392, 4.998, 7.827], [3.655, 0.444, 12.717], [5.682, 6.835, 9.844], [8.236, 6.787, 12.183], [2.43, 1.911, 6.081], [3.043, 1.483, 11.634], [5.29, 2.902, 10.606], [2.569, 9.143, 11.481], [4.439, 0.126, 7.925], [1.154, 3.513, 12.58], [9.932, 1.533, 7.581], [8.956, 3.953, 11.715], [7.889, 1.258, 11.434], [4.165, 6.289, 12.187], [4.771, 2.489, 9.103], [1.054, 8.604, 11.892], [5.659, 4.459, 10.872], [3.667, 1.329, 8.727], [2.933, 6.155, 10.068], [2.744, 3.464, 5.653], [8.448, 7.494, 6.879], [8.57, 8.057, 13.127], [4.061, 2.712, 11.626], [3.612, 7.319, 6.61], [2.3, 4.615, 12.38], [7.721, 10.218, 6.141], [0.664, 5.128, 5.961], [2.115, 6.365, 8.658], [6.062, 6.389, 8.348], [8.538, 2.494, 12.31], [2.249, 4.91, 6.202], [8.604, 1.15, 8.434], [9.87, 1.815, 5.977], [2.946, 0.906, 10.119], [6.522, 9.068, 14.429], [8.788, 6.945, 10.643], [9.361, 3.34, 5.64], [0.924, 1.578, 5.512], [7.606, 2.42, 8.25], [9.434, 7.773, 8.157], [8.337, 8.736, 5.839], [9.979, 7.462, 9.648], [4.711, 6.505, 7.488], [1.655, 2.01, 12.256], [7.852, 10.403, 7.754], [7.768, 10.457, 12.361], [9.651, 4.77, 6.383], [9.295, 4.494, 7.956], [0.614, 6.373, 9.276], [6.132, 10.405, 5.796], [3.072, 6.178, 5.553], [8.683, 5.271, 12.626], [4.128, 8.732, 6.023], [7.008, 7.414, 7.573], [8.808, 6.131, 6.049], [6.715, 4.896, 8.338], [2.352, 7.602, 7.619], [0.188, 8.661, 10.5], [8.712, 0.802, 5.398], [1.42, 7.009, 12.167], [2.51, 1.845, 7.709], [6.443, 1.839, 10.97], [6.606, 6.651, 12.211], [0.047, 3.907, 11.499], [8.712, 1.608, 24.529], [3.122, 6.846, 20.557], [8.541, 10.319, 20.463], [9.91, 10.454, 18.941], [4.615, 5.166, 20.828], [8.682, 3.358, 22.575], [0.514, 9.438, 13.121], [7.363, 1.585, 20.64], [1.027, 8.594, 24.602], [4.569, 8.512, 20.938], [9.721, 5.14, 20.922], [2.22, 2.919, 18.671], [4.836, 5.096, 23.059], [8.715, 8.6, 24.538], [8.679, 10.347, 22.583], [9.826, 8.613, 20.886], [5.956, 3.349, 22.762], [3.466, 1.6, 24.541], [8.685, 6.858, 22.573], [4.606, 1.589, 20.862], [0.712, 6.852, 22.773], [3.32, 3.291, 20.407], [4.859, 3.258, 18.941], [7.744, 2.38, 18.246], [3.467, 8.591, 24.529], [7.426, 6.849, 24.155], [10.122, 3.256, 19.029], [10.092, 5.104, 23.06], [7.022, 6.918, 19.064], [2.098, 7.127, 18.041], [7.42, 3.354, 24.155], [3.433, 6.83, 22.581], [8.707, 6.9, 20.405], [3.208, 10.318, 20.429], [10.092, 8.599, 23.072], [3.426, 10.353, 22.584], [3.427, 3.34, 22.575], [3.465, 5.087, 24.535], [10.092, 1.602, 23.067], [1.025, 1.602, 24.597], [1.022, 5.102, 24.593], [7.423, 10.351, 24.163], [5.993, 8.638, 19.438], [1.956, 10.494, 18.811], [0.704, 3.352, 22.776], [2.177, 10.347, 24.172], [6.276, 8.597, 24.587], [0.705, 10.349, 22.789], [8.662, 3.25, 20.412], [5.826, 5.191, 19.075], [6.271, 5.1, 24.584], [2.09, 1.605, 20.846], [8.712, 5.108, 24.526], [7.617, 1.777, 16.433], [5.985, 1.422, 19.133], [7.298, 4.65, 20.169], [9.897, 1.529, 20.967], [2.175, 6.843, 24.166], [0.63, 8.802, 18.628], [10.04, 6.977, 18.862], [4.835, 1.601, 23.065], [7.327, 8.647, 20.874], [6.273, 1.606, 24.588], [4.418, 6.95, 18.759], [7.181, 10.168, 18.839], [4.843, 8.595, 23.062], [0.739, 1.559, 19.364], [5.951, 10.35, 22.778], [2.053, 8.502, 20.356], [2.176, 3.348, 24.164], [5.958, 6.846, 22.764], [2.129, 5.133, 20.291], [0.77, 5.052, 18.55], [0.571, 2.981, 15.601], [0.642, 4.217, 16.455], [0.359, 10.344, 15.072], [6.19, 4.902, 17.13], [6.33, 5.717, 14.767], [3.257, 8.792, 13.928], [3.444, 6.63, 17.465], [4.037, 7.272, 16.262], [8.679, 10.383, 14.844], [4.76, 3.845, 15.354], [0.517, 3.464, 14.091], [6.11, 4.51, 15.627], [7.236, 3.427, 15.432], [4.99, 8.854, 12.154], [1.808, 2.044, 15.737], [3.668, 9.381, 12.588], [3.706, 2.843, 16.933], [5.699, 1.504, 16.957], [9.857, 2.056, 15.867], [0.544, 9.109, 16.73], [4.679, 10.267, 19.046], [3.316, 5.109, 17.477], [5.159, 7.528, 14.17]]}, "structure_after_r2SCAN": {"cell_angstrom": [10.5, 10.5, 30.0], "elements": "Si Si Si O Si O Si O O O O Si Si Si Si O O Si O Si Si O O Si O Si O O Si O O Si O Si O Si Si O Si Si Si O O O O O O O O Si O O O O Si O O O O O O O O O O O O O O O O O O Hf Hf O O O O O O O O O Hf O O O O O O O O Hf O O O Hf O Hf O O Hf O Hf Hf Hf O O O Hf O O Hf Hf O O Hf O O Hf Hf O O O Hf Hf O O Hf Hf O Hf O O O O Hf Hf O O Hf O O Gd P O Gd O O O P O O O O P O O O P Gd O O O O O Gd", "tags": "101111000111011101011101101001101000010001110000010101001001000001010111211112112111222122212111221211221122222222112222112121111211212112121221111111111111111111111111", "positions_angstrom": [[2.7, 5.962, 11.616], [4.583, 10.281, 6.322], [5.572, 5.944, 11.194], [8.815, 0.906, 10.033], [8.056, 9.413, 13.691], [8.266, 4.056, 10.27], [7.96, 3.932, 8.708], [3.571, 0.845, 5.565], [2.392, 4.998, 7.827], [3.689, 0.279, 12.721], [5.703, 6.801, 9.85], [8.369, 6.708, 12.152], [2.43, 1.911, 6.081], [3.146, 1.329, 11.617], [5.352, 2.81, 10.609], [2.762, 8.941, 11.415], [4.439, 0.126, 7.925], [1.257, 3.38, 12.384], [9.932, 1.533, 7.581], [9.054, 3.892, 11.657], [7.971, 1.196, 11.424], [4.254, 6.208, 12.152], [4.771, 2.489, 9.103], [1.209, 8.496, 11.793], [5.69, 4.372, 10.855], [3.667, 1.329, 8.727], [2.983, 6.174, 10.027], [2.744, 3.464, 5.653], [8.448, 7.494, 6.879], [8.71, 7.971, 13.1], [4.18, 2.541, 11.673], [3.612, 7.319, 6.61], [2.402, 4.484, 12.186], [7.721, 10.218, 6.141], [0.664, 5.128, 5.961], [2.115, 6.365, 8.658], [6.062, 6.389, 8.348], [8.621, 2.447, 12.26], [2.249, 4.91, 6.202], [8.604, 1.15, 8.434], [9.87, 1.815, 5.977], [3.043, 0.774, 10.103], [6.726, 8.98, 14.445], [8.857, 6.937, 10.613], [9.361, 3.34, 5.64], [0.924, 1.578, 5.512], [7.606, 2.42, 8.25], [9.434, 7.773, 8.157], [8.337, 8.736, 5.839], [10.027, 7.44, 9.611], [4.711, 6.505, 7.488], [1.721, 1.871, 12.082], [7.852, 10.403, 7.754], [7.898, 10.406, 12.377], [9.651, 4.77, 6.383], [9.295, 4.494, 7.956], [0.614, 6.308, 9.245], [6.132, 10.405, 5.796], [3.072, 6.178, 5.553], [8.884, 5.22, 12.576], [4.128, 8.732, 6.023], [7.008, 7.414, 7.573], [8.808, 6.131, 6.049], [6.715, 4.896, 8.338], [2.352, 7.602, 7.619], [0.331, 8.606, 10.418], [8.712, 0.802, 5.398], [1.483, 6.898, 12.133], [2.51, 1.845, 7.709], [6.52, 1.751, 10.94], [6.741, 6.54, 12.14], [0.124, 3.783, 11.334], [9.408, 1.039, 24.026], [3.79, 6.315, 20.09], [9.187, 9.773, 19.99], [10.54, 9.948, 18.486], [5.34, 4.632, 20.387], [9.378, 2.79, 22.071], [0.669, 9.369, 12.987], [8.008, 1.027, 20.186], [1.724, 8.025, 24.099], [5.264, 7.933, 20.435], [10.468, 4.586, 20.403], [2.855, 2.357, 18.252], [5.533, 4.527, 22.556], [9.412, 8.031, 24.035], [9.376, 9.778, 22.079], [10.5, 8.077, 20.366], [6.653, 2.78, 22.259], [4.163, 1.032, 24.038], [9.381, 6.289, 22.07], [5.285, 1.008, 20.378], [1.408, 6.284, 22.27], [3.966, 2.73, 19.957], [5.477, 2.745, 18.536], [8.274, 2.012, 17.889], [4.164, 8.022, 24.026], [8.122, 6.28, 23.652], [10.738, 2.618, 18.575], [10.788, 4.535, 22.557], [7.624, 6.376, 18.544], [2.698, 6.575, 17.879], [8.117, 2.785, 23.652], [4.129, 6.261, 22.078], [9.277, 6.296, 19.923], [3.872, 9.754, 19.962], [10.788, 8.03, 22.569], [4.123, 9.784, 22.081], [4.124, 2.772, 22.072], [4.162, 4.518, 24.032], [10.789, 1.033, 22.564], [1.722, 1.033, 24.094], [1.719, 4.533, 24.09], [8.12, 9.782, 23.66], [6.657, 8.104, 18.936], [2.578, 9.901, 18.39], [1.401, 2.783, 22.273], [2.873, 9.778, 23.669], [6.973, 8.028, 24.083], [1.402, 9.78, 22.286], [9.271, 2.655, 19.909], [6.507, 4.632, 18.691], [6.967, 4.531, 24.081], [2.772, 1.03, 20.406], [9.409, 4.539, 24.023], [8.173, 1.478, 16.002], [6.598, 0.884, 18.682], [8.068, 4.249, 19.77], [10.55, 0.974, 20.503], [2.872, 6.275, 23.663], [1.212, 8.226, 18.341], [10.57, 6.441, 18.423], [5.532, 1.032, 22.562], [8.005, 8.076, 20.357], [6.97, 1.038, 24.085], [5.047, 6.309, 18.308], [7.815, 9.669, 18.393], [5.54, 8.026, 22.559], [1.408, 0.993, 18.942], [6.648, 9.782, 22.275], [2.722, 7.982, 20.025], [2.872, 2.779, 23.66], [6.654, 6.277, 22.261], [2.869, 4.545, 19.925], [1.302, 4.534, 18.327], [1.001, 2.69, 15.33], [1.141, 3.882, 16.209], [0.781, 9.987, 15.029], [6.568, 4.36, 16.724], [6.757, 5.481, 14.528], [3.43, 8.6, 13.864], [3.955, 6.085, 17.131], [4.382, 6.886, 15.972], [8.934, 10.265, 14.808], [5.324, 3.414, 14.767], [0.69, 3.291, 13.904], [6.59, 4.151, 15.19], [7.798, 3.156, 15.008], [5.175, 8.805, 12.104], [2.246, 1.761, 15.28], [3.824, 9.228, 12.543], [4.318, 2.426, 16.448], [6.286, 1.091, 16.531], [10.341, 1.733, 15.677], [1.045, 8.485, 16.43], [5.317, 9.704, 18.552], [3.772, 4.603, 16.952], [5.441, 7.355, 14.064]]}, "run_times": ["melt and quench of 2 cells with the learned potential PET-MAD, 64 runs (168 atoms): 2,026 to 5,715 s each on 4 vCPUs (AMD EPYC, Intel Xeon).", "r²SCAN relaxation in VASP, 127 runs (168 atoms): 1,042 to 12,945 s each on 16 vCPUs (AMD EPYC, Intel Xeon).", "HSE06 single point in VASP, 4 runs (168 atoms): 2,112 to 3,821 s each on 16 vCPUs (AMD EPYC)."]}